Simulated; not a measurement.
{"formula": "YNi3Si2", "space_group": "P6_3/mmc", "property": "electric field gradients and quadrupole couplings", "method": {"name": "r²SCAN", "program": "dft", "known_error": "In our tests on 74 crystals, 83 quadrupole couplings of various elements lay typically 10% from the measured ones, and within 25% four times in five, though small ones can be far off."}, "caution": "Some of these results are doubtful; see the notes after them.", "values": {"sites": null}, "structure": {"cell": {"a": 3.904, "c": 12.906}, "sites": [["Y", "2b", 0, 0, 0.25], ["Ni", "2a", 0, 0, 0], ["Ni", "4f", "1/3", "2/3", 0.0847], ["Si", "4f", "1/3", "2/3", 0.5962]], "relaxed_in": "r²SCAN", "starting_structure": "a calculated one from the Alexandria database"}, "ground_state": {"method": "r²SCAN", "program": "dft", "energy_above_hull_meV_per_atom": 34, "magnetic_order": "none"}, "notes_on_the_results": {"notes": ["The gradients are for atoms at rest. Vzz is the tensor's principal value of largest size, in 10²¹ V/m², and η its asymmetry. C_Q is the size of eQVzz/h, for ⁶¹Ni, which has spin 3/2 and Q = +162 mb (Stone, IAEA, INDC(NDS)-0833, 2021). A site's number counts its element's sites in the structure's order. None is given as a value, since a gradient at Ni didn't settle.", "At Ni1, Vzz = +1.47 along c and η = 0, so ⁶¹Ni has C_Q = 5.75 MHz and its NQR line at 2.87 MHz. A coarser mesh of k-points changes it by 15%.", "The gradient at Ni2 didn't settle, since its Vzz of about +0.44 changes by 0.14 on a coarser mesh of k-points.", "By Löwdin's projections, Ni1's d orbitals hold 8.88 electrons, and dxy + dx²−y² − (dxz + dyz)/2 − dz² is −0.04, with z along the axis of Vzz. These counts move charge from anions to cations, so they compare only between sites with like neighbours, and to about 0.03 electron. A positive imbalance makes Vzz more positive, but uneven p orbitals, which aren't counted, often outweigh it.", "Vzz at other sites: Y −2.88, Si +1.43.", "At another element's site that isn't called unsure, a coarser mesh of k-points may change the gradient by up to a quarter, or by 0.04 × 10²¹ V/m² where it is small.", "The remaining notes are on the crystal's structure and ground state.", "The crystal lies 34 meV per atom above another structure of this formula, one from Alexandria in space group C2/m."]}, "run_times": {"this_property": ["r²SCAN single point with electric field gradients (12 atoms, 1,280 k-points): 7 s on 16 vCPUs (AMD EPYC).", "r²SCAN single point with electric field gradients (12 atoms, 676 k-points): 32 s on 4 vCPUs (Intel Xeon).", "r²SCAN single point (12 atoms, 676 k-points): 60 s on 4 vCPUs (Intel Xeon).", "Together these used 8.0 vCPU-minutes."]}}